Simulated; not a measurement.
{"formula": "ErIrSi", "space_group": "Pnma", "property": "surface energy and work function", "of": {"face": "(0 0 1)", "termination": "Er, with Si at 0.57 Å beneath it as cut"}, "method": {"name": "r²SCAN on a slab", "program": "our DFT code", "known_error": "In our r²SCAN tests, work functions were 0.2 eV too low on average and up to 0.7 (37 faces of 16 crystals), and five elements' mean surface energies within 21% of measurement; compounds' are untested."}, "notes": ["The surface stress is rough: in our test on one face of a metal, it went from 0.8 to 1.9 N/m with the mesh and the thickness.", "The cut breaks 21.1 Er–Ir (2.97 to 2.98 Å), 14.1 Er–Si (2.90 Å), 7.0 Er–Er (3.51 Å) and 7.0 Ir–Si (2.57 Å) bonds per nm², for the two new faces together.", "The slab is bare and stoichiometric. A learned potential (PET-OMat) chose its cut and starting positions, from which r²SCAN relaxed it. A reconstruction may have been missed, and no other thickness was tried.", "The values leave out spin–orbit coupling.", "The remaining notes are on the crystal's structure and ground state.", "Er is calculated as trivalent, with its 4f electrons held in the core, so their moment and levels are left out. Its PAW file is pslibrary's, regenerated with an added f projector that was set by agreement with VASP.", "The ground state's values with spin–orbit coupling are our DFT code's without it, plus the changes that VASP finds in r²SCAN, since our DFT code can't add it with our PAW files that hold 4f electrons in the core."], "structure": {"cell": {"a": 6.773, "b": 4.192, "c": 7.372}, "sites": [["Er", "4c", 0.0017, 0.25, 0.188], ["Ir", "4c", 0.1569, 0.25, 0.566], ["Si", "4c", 0.2976, 0.25, 0.8891]], "relaxed_in": "r²SCAN", "starting_structure": "a measured one from the Crystallography Open Database", "slab": {"atoms": 24, "thickness_A": 14.7, "surface_cell": {"a": 4.19, "b": 6.77, "gamma": 90.0}}}, "values": {"surface_energy_J_per_m2": 1.91, "work_function_eV": 2.74, "tensile_surface_stress_averaged_over_directions_N_per_m": 2.3, "outer_atoms_move_out_from_slab_middle_A": {"Er": -0.06}}, "ground_state": {"method": "r²SCAN", "program": "our DFT code", "energy_above_hull_meV_per_atom": 0, "magnetic_order_without_4f_moments": "none"}, "run_times": {"this_property": ["The learned potential PET-OMat, first guess at the structure, which DFT may not use (12 atoms): 10 s on 4 vCPUs (AMD EPYC).", "The learned potential PET-OMat, screening and relaxations of candidate slabs, 3 runs (at most 112 atoms): from 33 s (1 face) to 3.4 min (14 faces) on 16 vCPUs, summing to 4.8 min.", "Our DFT code, r²SCAN relaxation in a fixed cell, 4 runs (cell with vacuum): from 26 s (24 atoms, 45 k-points, 5 steps) to 55 s (24 atoms, 45 k-points, 7 steps) on 16 vCPUs (AMD EPYC), summing to 2.9 min.", "Our DFT code, r²SCAN single point, 7 runs: from 16 s (12 atoms, 936 k-points) to 54 s (24 atoms, 104 k-points, cell with vacuum) on 16 vCPUs (AMD EPYC), summing to 4.0 min.", "Together these used 3.1 vCPU-hours.", "These runs were for 4 cuts of its faces together."]}}